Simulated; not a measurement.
{"series": "Ions by the loss of O from MoO2Meₙ, in the gas", "what_changes": "the number of Me ligands, n", "about": "These values are gathered from the members' own records, and the series may have further members that aren't given here. A pair of members is compared in the methods that have both. The methods disagree on it if two put it in opposite orders, each by more than any stated margin, and it's otherwise too close to tell if one is within that margin. Signs are counted likewise. A percentage is null where the mean size is within the margin. Agreement between methods doesn't show that they're right.", "quantities": [{"quantity": "the threshold at 0 K of dissociative attachment, with the electron on what is lost, in eV", "methods_and_checks": ["A threshold is the least energy that an electron has to bring for the parts at rest, with no barrier or resonance calculated, and a negative one means that the step gives out energy. Single points in PySCF, in a triple-zeta basis with diffuse functions (quadruple zeta for CCSD(T)), on ωB97X-D3(BJ) structures, with a shared spin–orbit shift and, unless the value is vertical, zero-point energy. A member may never have been made. Each ion has the lowest form that any start reached. Other isomers weren't searched for, and may lie lower. Thresholds of attachment aren't checked against measurements."], "members": [{"member": "e⁻ + MoO2 → MoO + O⁻", "note": "CCSD(T) is unsure, since its triples move it by 0.61 eV for this value.", "ωB97M-V": 4.78, "PBE0-D3(BJ)": 4.79, "r²SCAN-D4": 5.06, "B2GP-PLYP-D3(BJ)": 5.27, "CCSD(T)": 5.08}, {"member": "e⁻ + MoO2Me → Mo(O)Me + O⁻", "ωB97M-V": 4.89, "PBE0-D3(BJ)": 4.96, "r²SCAN-D4": 5.27, "B2GP-PLYP-D3(BJ)": 5.41, "CCSD(T)": 5.24}], "agreement": {"margin": 0.05, "all methods": {"on_each_member's_sign": {"agree": 2, "disagree": 0}, "on_each_pair's_order": {"agree": 1, "disagree": 0}}, "PBE0-D3(BJ) against ωB97M-V": {"on_each_member's_sign": {"agree": 2, "disagree": 0}, "on_each_pair's_order": {"agree": 1, "disagree": 0}, "mean_difference": 0.04, "mean_absolute_difference_as_percent_of_the_mean_size": 0.8, "mean_absolute_difference_in_changes_between_members_as_percent_of_their_mean_size": 54.5}, "r²SCAN-D4 against ωB97M-V": {"on_each_member's_sign": {"agree": 2, "disagree": 0}, "on_each_pair's_order": {"agree": 1, "disagree": 0}, "mean_difference": 0.33, "mean_absolute_difference_as_percent_of_the_mean_size": 6.8, "mean_absolute_difference_in_changes_between_members_as_percent_of_their_mean_size": 90.9}, "B2GP-PLYP-D3(BJ) against ωB97M-V": {"on_each_member's_sign": {"agree": 2, "disagree": 0}, "on_each_pair's_order": {"agree": 1, "disagree": 0}, "mean_difference": 0.505, "mean_absolute_difference_as_percent_of_the_mean_size": 10.4, "mean_absolute_difference_in_changes_between_members_as_percent_of_their_mean_size": 27.3}, "CCSD(T) against ωB97M-V": {"on_each_member's_sign": {"agree": 2, "disagree": 0}, "on_each_pair's_order": {"agree": 1, "disagree": 0}, "mean_difference": 0.325, "mean_absolute_difference_as_percent_of_the_mean_size": 6.7, "mean_absolute_difference_in_changes_between_members_as_percent_of_their_mean_size": 45.5}}}, {"quantity": "the threshold at 0 K of dissociative ionisation, in eV", "methods_and_checks": ["A threshold is the least energy that an electron has to bring for the parts at rest, with no barrier or resonance calculated, and a negative one means that the step gives out energy. Single points in PySCF, in a triple-zeta basis with diffuse functions (quadruple zeta for CCSD(T)), on ωB97X-D3(BJ) structures, with a shared spin–orbit shift and, unless the value is vertical, zero-point energy. A member may never have been made. Each ion has the lowest form that any start reached. Other isomers weren't searched for, and may lie lower. The check that follows covers only the members that are marked as within it. On 16 measured thresholds of dissociative ionisation (of halomethanes, three hydrides and three carbonyls), ωB97M-V is off by a mean of 0.25 eV (2.1%), which passes the limit of 3% that was set beforehand, as do its trends."], "members": [{"member": "e⁻ + MoO2 → MoO⁺ + O + 2 e⁻", "note": "The methods disagree on the spin of MoO⁺: the doublet is lower in ωB97M-V, by up to 0.10 eV. The relaxed MoO⁺ is taken as the quartet in every method. CCSD(T) is unsure, since its triples move it by 0.70 eV for this value.", "ωB97M-V": 13.79, "PBE0-D3(BJ)": 13.79, "r²SCAN-D4": 14.23, "B2GP-PLYP-D3(BJ)": 14.04, "CCSD(T)": 13.89}, {"member": "e⁻ + MoO2Me → Mo(O)Me⁺ + O + 2 e⁻", "note": "CCSD(T) is unsure, since its triples move it by 0.66 eV for this value.", "ωB97M-V": 13.88, "PBE0-D3(BJ)": 13.89, "r²SCAN-D4": 14.35, "B2GP-PLYP-D3(BJ)": 14.21, "CCSD(T)": 14.16}], "agreement": {"margin": 0.05, "all methods": {"on_each_member's_sign": {"agree": 2, "disagree": 0}, "on_each_pair's_order": {"agree": 1, "disagree": 0}}, "PBE0-D3(BJ) against ωB97M-V": {"on_each_member's_sign": {"agree": 2, "disagree": 0}, "on_each_pair's_order": {"agree": 1, "disagree": 0}, "mean_difference": 0.005, "mean_absolute_difference_as_percent_of_the_mean_size": 0.0, "mean_absolute_difference_in_changes_between_members_as_percent_of_their_mean_size": 11.1}, "r²SCAN-D4 against ωB97M-V": {"on_each_member's_sign": {"agree": 2, "disagree": 0}, "on_each_pair's_order": {"agree": 1, "disagree": 0}, "mean_difference": 0.455, "mean_absolute_difference_as_percent_of_the_mean_size": 3.3, "mean_absolute_difference_in_changes_between_members_as_percent_of_their_mean_size": 33.3}, "B2GP-PLYP-D3(BJ) against ωB97M-V": {"on_each_member's_sign": {"agree": 2, "disagree": 0}, "on_each_pair's_order": {"agree": 1, "disagree": 0}, "mean_difference": 0.29, "mean_absolute_difference_as_percent_of_the_mean_size": 2.1, "mean_absolute_difference_in_changes_between_members_as_percent_of_their_mean_size": 88.9}, "CCSD(T) against ωB97M-V": {"on_each_member's_sign": {"agree": 2, "disagree": 0}, "on_each_pair's_order": {"agree": 1, "disagree": 0}, "mean_difference": 0.19, "mean_absolute_difference_as_percent_of_the_mean_size": 1.4, "mean_absolute_difference_in_changes_between_members_as_percent_of_their_mean_size": 200.0}}}, {"quantity": "the threshold at 0 K of dissociative attachment, with the electron on what remains, in eV", "methods_and_checks": ["A threshold is the least energy that an electron has to bring for the parts at rest, with no barrier or resonance calculated, and a negative one means that the step gives out energy. Single points in PySCF, in a triple-zeta basis with diffuse functions (quadruple zeta for CCSD(T)), on ωB97X-D3(BJ) structures, with a shared spin–orbit shift and, unless the value is vertical, zero-point energy. A member may never have been made. Each ion has the lowest form that any start reached. Other isomers weren't searched for, and may lie lower. Thresholds of attachment aren't checked against measurements."], "members": [{"member": "e⁻ + MoO2 → MoO⁻ + O", "note": "The methods disagree on the spin of MoO⁻: the sextet is lower in PBE0-D3(BJ) and r²SCAN-D4, by up to 0.23 eV. The relaxed MoO⁻ is taken as the quartet in every method.", "ωB97M-V": 5.07, "PBE0-D3(BJ)": 5.24, "r²SCAN-D4": 5.67, "B2GP-PLYP-D3(BJ)": 5.59, "CCSD(T)": 5.24}, {"member": "e⁻ + MoO2Me → Mo(O)Me⁻ + O", "note": "The methods disagree on the spin of Mo(O)Me⁻: the quintet is lower in PBE0-D3(BJ) and r²SCAN-D4, by up to 0.16 eV. The relaxed Mo(O)Me⁻ is taken as the triplet in every method. In the reference determinant of B2GP-PLYP-D3(BJ), Mo(O)Me⁻ is a mixture of spins (⟨S²⟩ is 2.21, against 2.00 for a pure triplet), which makes B2GP-PLYP-D3(BJ) less sure.", "ωB97M-V": 5.28, "PBE0-D3(BJ)": 5.45, "r²SCAN-D4": 5.89, "B2GP-PLYP-D3(BJ)": 5.81, "CCSD(T)": 5.49}], "agreement": {"margin": 0.05, "all methods": {"on_each_member's_sign": {"agree": 2, "disagree": 0}, "on_each_pair's_order": {"agree": 1, "disagree": 0}}, "PBE0-D3(BJ) against ωB97M-V": {"on_each_member's_sign": {"agree": 2, "disagree": 0}, "on_each_pair's_order": {"agree": 1, "disagree": 0}, "mean_difference": 0.17, "mean_absolute_difference_as_percent_of_the_mean_size": 3.3, "mean_absolute_difference_in_changes_between_members_as_percent_of_their_mean_size": 0.0}, "r²SCAN-D4 against ωB97M-V": {"on_each_member's_sign": {"agree": 2, "disagree": 0}, "on_each_pair's_order": {"agree": 1, "disagree": 0}, "mean_difference": 0.605, "mean_absolute_difference_as_percent_of_the_mean_size": 11.7, "mean_absolute_difference_in_changes_between_members_as_percent_of_their_mean_size": 4.8}, "B2GP-PLYP-D3(BJ) against ωB97M-V": {"on_each_member's_sign": {"agree": 2, "disagree": 0}, "on_each_pair's_order": {"agree": 1, "disagree": 0}, "mean_difference": 0.525, "mean_absolute_difference_as_percent_of_the_mean_size": 10.1, "mean_absolute_difference_in_changes_between_members_as_percent_of_their_mean_size": 4.8}, "CCSD(T) against ωB97M-V": {"on_each_member's_sign": {"agree": 2, "disagree": 0}, "on_each_pair's_order": {"agree": 1, "disagree": 0}, "mean_difference": 0.19, "mean_absolute_difference_as_percent_of_the_mean_size": 3.7, "mean_absolute_difference_in_changes_between_members_as_percent_of_their_mean_size": 19.0}}}]}